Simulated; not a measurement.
{"formula": "CaCuO2", "space_group": "Cmmm", "property": "phonon spectrum", "method": {"name": "harmonic phonons by finite displacements in r²SCAN", "program": "Our DFT code for the forces and phonopy 4.13 for the interpolation, with our own scripts for the force constants and sums", "known_error": "In our tests of r²SCAN, 11 of 136 crystals with a measured structure had an imaginary mode, and in 7 crystals whose lowest mode was at 20i to 73i cm⁻¹, VASP's lay within 9 cm⁻¹ of it."}, "notes": ["The force constants are from frozen waves at 9 distinct wavevectors, on a superlattice that is at least 11 Å across.", "The electrons are smeared by 0.15 eV, which weakens any anomaly that comes from the Fermi surface.", "The zone's boundary is listed only where a wave doubles the cell.", "The k-points can move a metal's low modes far: in our tests a denser mesh raised one by half in one metal, and made a large imaginary one real in another.", "The spectrum is that of this magnetic state, and weak moments that the real metal lacks could hide an instability.", "The dispersion's lines are in the reciprocal axes of the conventional cell, and run from Γ up to the wave that doubles the primitive cell. A point with * is interpolated, which is least sure for the lowest branches, and can make a real mode imaginary.", "A negative frequency is an imaginary one.", "Wavevectors q are in the reciprocal axes of the conventional cell. After ≡ comes the shortest equivalent one.", "The remaining notes are on the crystal's structure and ground state.", "Without a U, r²SCAN can turn an insulating oxide or halide with moments into a metal.", "r²SCAN can give a metal moments that are too large, or that the real one lacks, and can choose the wrong order."], "caution": "Some of these results are doubtful; see the notes after them.", "values": {"has_imaginary_modes": true, "most_imaginary_frequency_cm-1": -53, "most_imaginary_at": "Γ", "highest_frequency_cm-1": 580, "optical_frequencies_at_gamma_cm-1": [-53, -33, 133, 155, 172, 193, 196, 252, 252, 346, 354, 358, 361, 373, 384, 390, 427, 428, 490, 497, 547], "frequencies_at_zone_boundary_cm-1": {"q = (1, 0, 0) ≡ (0, 1, 0)": [-38, 62, 104, 105, 110, 115, 142, 167, 179, 184, 197, 253, 338, 358, 365, 370, 374, 385, 391, 400, 449, 489, 497, 580], "q = (1/2, 1/2, 0)": [-14, 28, 41, 68, 126, 133, 158, 164, 223, 234, 235, 250, 267, 356, 363, 381, 382, 394, 405, 406, 465, 479, 512, 572], "q = (1/2, 1/2, 1/2)": [51, 74, 145, 167, 172, 184, 193, 223, 232, 237, 249, 282, 307, 324, 355, 400, 401, 402, 419, 438, 460, 469, 473, 546], "q = (1, 0, 1/2)": [61, 61, 110, 128, 130, 174, 181, 200, 201, 204, 256, 280, 299, 357, 368, 383, 390, 406, 422, 428, 461, 475, 495, 539], "q = (0, 0, 1/2)": [65, 88, 113, 150, 158, 172, 184, 200, 202, 225, 257, 268, 275, 351, 363, 397, 405, 416, 420, 425, 438, 466, 503, 543]}, "dispersion_cm-1": {"(ζ, 0, 0)": {"ζ = 0": [-53, -33, 0, 0, 0, 133, 155, 172, 193, 196, 252, 252, 346, 354, 358, 361, 373, 384, 390, 427, 428, 490, 497, 547], "ζ = 1/4*": [-36, -24, 19, 46, 67, 128, 149, 185, 188, 218, 244, 253, 319, 355, 359, 367, 381, 387, 400, 424, 444, 486, 499, 558], "ζ = 1/2*": [-26, 46, 47, 87, 92, 119, 157, 165, 221, 235, 247, 254, 259, 358, 362, 378, 383, 395, 407, 412, 474, 475, 505, 573], "ζ = 3/4*": [-35, 66, 81, 99, 110, 122, 138, 177, 185, 206, 213, 254, 309, 359, 364, 383, 384, 386, 391, 402, 458, 485, 505, 578], "ζ = 1": [-38, 62, 104, 105, 110, 115, 142, 167, 179, 184, 197, 253, 338, 358, 365, 370, 374, 385, 391, 400, 449, 489, 497, 580]}, "(0, ζ, 0)": {"ζ = 0": [-53, -33, 0, 0, 0, 133, 155, 172, 193, 196, 252, 252, 346, 354, 358, 361, 373, 384, 390, 427, 428, 490, 497, 547], "ζ = 1/4*": [-48, -34, 28, 29, 60, 143, 151, 168, 191, 196, 242, 254, 345, 355, 359, 363, 372, 385, 389, 423, 426, 492, 498, 552], "ζ = 1/2*": [-36, -27, 56, 59, 107, 141, 157, 161, 188, 197, 215, 256, 340, 356, 361, 368, 370, 388, 388, 412, 430, 495, 499, 563], "ζ = 3/4*": [-38, 43, 81, 87, 125, 134, 137, 175, 184, 185, 197, 254, 338, 357, 364, 370, 372, 386, 390, 403, 441, 494, 496, 575], "ζ = 1": [-38, 62, 104, 105, 110, 115, 142, 167, 179, 184, 197, 253, 338, 358, 365, 370, 374, 385, 391, 400, 449, 489, 497, 580]}, "(0, 0, ζ)": {"ζ = 0": [-53, -33, 0, 0, 0, 133, 155, 172, 193, 196, 252, 252, 346, 354, 358, 361, 373, 384, 390, 427, 428, 490, 497, 547], "ζ = 1/8*": [-48, 26, 42, 53, 99, 134, 165, 186, 216, 237, 247, 249, 333, 336, 365, 371, 376, 392, 418, 422, 423, 478, 494, 546], "ζ = 1/4": [28, 56, 78, 85, 138, 171, 176, 232, 236, 252, 255, 297, 303, 304, 343, 378, 395, 410, 411, 413, 452, 473, 491, 545], "ζ = 3/8*": [60, 83, 114, 127, 146, 169, 190, 208, 225, 267, 268, 270, 272, 323, 352, 395, 402, 412, 417, 429, 429, 473, 503, 543], "ζ = 1/2": [65, 88, 113, 150, 158, 172, 184, 200, 202, 225, 257, 268, 275, 351, 363, 397, 405, 416, 420, 425, 438, 466, 503, 543]}}, "density_of_states": {"bin_width_cm-1": 40, "percent_of_modes": [2, 8, 4, 9, 8, 10, 7, 7, 5, 13, 11, 8, 5, 3, 1], "percent_imaginary": 1.0}, "mean_frequency_cm-1": null, "zero_point_energy_meV_per_atom": null, "vibrational_entropy_J_per_K_mol_atoms": null, "isochoric_heat_capacity_J_per_K_mol_atoms": null}, "measured": ["Measured on CaCuO2 (infinite-layer, P4/mmm): highest zone-centre phonon 573 cm⁻¹ (film, 300 K, infrared reflectivity)."], "structure": {"cell": {"a": 6.677, "b": 9.257, "c": 3.106}, "sites": [["Ca", "4e", 0.25, 0.25, 0], ["Cu", "2c", 0.5, 0, 0.5], ["Cu", "2d", 0, 0, 0.5], ["O", "4g", 0.1856, 0, 0], ["O", "4j", 0, 0.2992, 0.5]], "relaxed_in": "r²SCAN", "starting_structure": "a calculated one from the Materials Project"}, "ground_state": {"method": "r²SCAN", "program": "our DFT code", "energy_above_hull_meV_per_atom": 102, "magnetic_order": "antiferromagnetic"}, "notes_on_the_results": {"notes": ["The imaginary modes weren't calculated again with more k-points, although too few can make one where the bands are steep.", "There are imaginary modes at 3 of the 9 wavevectors that were calculated. The lowest calculated mode is 53i cm⁻¹ at Γ. It has 69% of its kinetic energy on Cu, 20% on O and 11% on Ca, and moves the atoms mostly along a. Cu moves furthest. So in r²SCAN the crystal would distort at 0 K, but that functional can invent such a mode in a magnetic metal. In our test it gave a stable ferromagnet (hcp Co) a mode of about 250i cm⁻¹ in two codes, where PBEsol has a real one at 266 cm⁻¹.", "The sums over the modes don't count as values, since they need every mode to be real. With every imaginary mode, which is 1.0% of all, taken as a real one of the same size, the sums over the zone give a mean frequency of 289 cm⁻¹, a zero-point energy of 53.8 meV per atom, and at 298 K an entropy of 23.7 and a heat capacity of 20.7 J/(K·mol of atoms). The lowest gap in the spectrum runs from 512 to 539 cm⁻¹.", "It's calculated as a metal, without LO–TO splitting, so if the real crystal has a gap, the top of each band of modes may be too low.", "The forces are those of its calculated antiferromagnetic order at 0 K.", "The remaining notes are on the crystal's structure and ground state.", "Another structure of this formula, one from the Materials Project in space group P4/mmm, lies 94 meV per atom below the crystal."]}, "run_times": {"this_property": ["Our DFT code, r²SCAN single point, 56 runs (spin-polarised): from 34 s (16 atoms, 480 k-points) to 14 min (64 atoms, 120 k-points) on 16 vCPUs, summing to 2.9 h.", "phonopy, phonon spectrum and thermal properties from given force constants (8 atoms): 2 s on 4 vCPUs (AMD EPYC).", "phonopy, phonon density of states from given force constants (8 atoms): 1 s on 4 vCPUs (AMD EPYC).", "phonopy, phonon dispersion from given force constants (8 atoms): 1 s on 4 vCPUs (AMD EPYC).", "Together these used 47 vCPU-hours."]}}